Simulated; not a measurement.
{"material": "Ru(0001) on LaAlO₃(11−20) (rhombohedral perovskite structure)", "family": "metal films on oxides and halides", "design": {"metal": "Ru(0001)", "substrate": "LaAlO3(11-20)"}, "interface": "Ru(0001) on LaAlO₃(11−20) (rhombohedral perovskite structure)", "metal_structure": "hcp", "model": "A clean film on a clean face, at 0 K. It is strained to a common cell with at least six of its atoms to a layer, and never to a smaller one or a multiple of that, even where the two lattices match, so it usually meets the face at many different sites. The work of adhesion is the work to part them, or twice the metal's surface energy if that is less. The contact angle follows from it by the Young–Dupré equation.", "method": "r²SCAN+rVV10 with PAW at 450 eV, in the DFT code. The learned potential PET-MAD searched for the face's reconstruction and the film's placing, and DFT relaxed the lowest that it found, with the ceramic's lower half held and the film's outer layers rigid. There is no dipole correction. Each material's crystal and surface energy, and an insulator's band edges, were calculated once beforehand, and aren't among this design's timed runs.", "check_against_measurements": {"summary": "The work of adhesion was compared with published wetting, mostly read at second hand (Harding 1970, Ogino 1973, Li 1992, Gladkikh 2015, and others). Nearly all is of liquid drops, whose works were divided by 0.78, the median ratio of the liquids' measured tensions to the calculated surface energies. On 46 pairs, changes were 0.73 J/m² off, against 0.84 for predicting none, but changes of substrate alone were no better than predicting none, and Fe, Co and Ni on silica came out about 1 J/m² too low. So the least change is supported only for a change of metal. A single contact angle, fitted to all pairs, does better, at 0.60. Pairs that reacted in the laboratory were left out, though some are allowed here, such as Ti on MgO. The angle was not scored, and the height and the barrier are unchecked. Three pairs that were found later, on Y₂O₃ and BaTiO₃, were missed by 0.4 to 0.6 J/m², and leave those figures nearly as they are. Only 16 of the listed crystals were compared, so the rest are unchecked, as are films of Sb, Bi and compounds.", "properties": {"work of adhesion": {"bar": "missed, with an error in a change of 0.73 J/m² where at most 0.45 was allowed, and 73% of signs right where 80% were needed", "least_change_taken_as_resolved": "0.8 J/m²"}}, "failed": {"a work of adhesion's change between two substrates": "an error in a change of 0.68 J/m², against a bar of 0.45 and 0.60 for predicting no change"}}, "work_of_adhesion_J_per_m2": 1.47, "work_to_part_J_per_m2": 1.47, "work_to_part_before_sides_relax_J_per_m2": 1.7, "work_to_part_by_PET_MAD_J_per_m2": 0.95, "given_back_as_sides_relax_J_per_m2": {"film": 0.07, "ceramic": 0.16}, "contact_angle_degrees": 123, "metal_surface_energy_J_per_m2": 3.24, "ceramic_surface_energy_mean_of_both_faces_J_per_m2": 1.86, "first_layer_above_highest_ceramic_atom_angstrom": 1.89, "first_layer_to_nearest_ceramic_atom": {"Ru–O": {"least_angstrom": 2.04, "mean_angstrom": 2.76, "film_atoms": 20, "film_atoms_near_the_least": 7, "near_means_within_angstrom": 0.35}, "Ru–La": {"least_angstrom": 3.12, "mean_angstrom": 3.55, "film_atoms": 20, "film_atoms_near_the_least": 10, "near_means_within_angstrom": 0.35}, "Ru–Al": {"least_angstrom": 3.12, "mean_angstrom": 3.67, "film_atoms": 20, "film_atoms_near_the_least": 6, "near_means_within_angstrom": 0.35}}, "in_the_top_angstrom_of_a_cell_of_the_bare_face": "3 O and 2 La", "area_angstrom2": 121.3, "film_principal_strains": [-0.0094, -0.0274], "angle_as_laid_between_film_shortest_in_plane_bond_and_face_shortest_repeat_degrees": 25.3, "k_mesh": [3, 2, 1], "electron_barrier_with_HSE06_edges_eV": 1.79, "ceramic_HSE06_gap_on_its_mesh_eV": 5.29, "barrier_range_over_the_middle_atoms_eV": 0.37, "barrier_definition": "The bulk's HSE06 conduction edge, lined up on the electrostatic potential at the slab's middle atoms, less the slab's r²SCAN+rVV10 Fermi level. The range is the span of those atoms' line-ups. That span is between single sites of a thin, relaxed slab, and isn't the mean's error. In 173 test designs the innermost atoms alone moved the mean by at most about 0.25 eV.", "bulk_HSE06_and_r2SCAN_edges_seconds_on_16_CPUs": 36, "crystals": ["LaAlO₃ is indexed in R-3c, with a = 5.353 Å, c = 13.077 Å, as DFT relaxed it. It started from the Crystallography Open Database's entry 1521190, which PET-MAD relaxed first."], "structure_relaxed_by_PET_MAD": {"cell_angstrom": [[-7.55, -5.344, 0.0], [7.591, -10.687, 0.0], [0.0, 0.0, 29.568]], "elements": ["O", "O", "O", "O", "O", "O", "O", "O", "O", "La", "La", "La", "La", "La", "La", "Al", "Al", "Al", "Al", "Al", "Al", "O", "O", "O", "O", "O", "O", "O", "O", "O", "O", "O", "O", "O", "O", "O", "O", "O", "O", "La", "La", "La", "La", "La", "La", "Al", "Al", "Al", "Al", "Al", "Al", "O", "O", "O", "O", "O", "O", "O", "O", "O", "O", "O", "O", "O", "O", "O", "O", "O", "O", "La", "La", "La", "La", "La", "La", "Al", "Al", "Al", "Al", "Al", "Al", "O", "O", "O", "O", "O", "O", "O", "O", "O", "O", "O", "O", "O", "O", "O", "O", "O", "O", "La", "La", "La", "La", "La", "La", "Al", "Al", "Al", "Al", "Al", "Al", "O", "O", "O", "O", "O", "O", "O", "O", "O", "Ru", "Ru", "Ru", "Ru", "Ru", "Ru", "Ru", "Ru", "Ru", "Ru", "Ru", "Ru", "Ru", "Ru", "Ru", "Ru", "Ru", "Ru", "Ru", "Ru", "Ru", "Ru", "Ru", "Ru", "Ru", "Ru", "Ru", "Ru", "Ru", "Ru", "Ru", "Ru", "Ru", "Ru", "Ru", "Ru", "Ru", "Ru", "Ru", "Ru", "Ru", "Ru", "Ru", "Ru", "Ru", "Ru", "Ru", "Ru", "Ru", "Ru", "Ru", "Ru", "Ru", "Ru", "Ru", "Ru", "Ru", "Ru", "Ru", "Ru", "Ru", "Ru", "Ru", "Ru", "Ru", "Ru", "Ru", "Ru", "Ru", "Ru", "Ru", "Ru", "Ru", "Ru", "Ru", "Ru", "Ru", "Ru", "Ru", "Ru"], "positions_angstrom": [[-3.779, -9.016, 5.5], [-3.793, -3.673, 5.5], [3.785, -9.016, 5.5], [0.024, -1.675, 5.5], [0.052, -12.362, 5.5], [0.038, -7.019, 5.5], [-1.878, -5.346, 6.412], [5.7, -10.689, 6.412], [-1.864, -10.689, 6.412], [-1.871, -8.017, 6.418], [-1.884, -2.674, 6.418], [5.693, -8.017, 6.418], [1.898, -2.674, 6.457], [1.925, -13.361, 6.457], [1.911, -8.018, 6.457], [0.009, -10.907, 6.594], [-0.005, -5.563, 6.594], [-0.018, -0.22, 6.594], [-3.737, -10.471, 6.594], [-3.751, -5.128, 6.594], [3.827, -10.471, 6.594], [1.904, -5.345, 6.539], [-5.66, -5.345, 6.539], [1.918, -10.688, 6.539], [-3.713, -6.776, 7.615], [3.864, -12.12, 7.615], [3.851, -6.776, 7.615], [-0.029, -9.258, 7.616], [-0.043, -3.914, 7.616], [-0.016, -14.601, 7.616], [-0.05, -6.543, 8.091], [-0.064, -1.2, 8.091], [-0.037, -11.887, 8.091], [-3.692, -9.49, 8.091], [-3.705, -4.147, 8.091], [3.872, -9.49, 8.091], [1.898, -2.672, 9.063], [1.925, -13.36, 9.063], [1.911, -8.016, 9.063], [1.904, -5.345, 9.209], [-5.66, -5.345, 9.209], [1.918, -10.688, 9.209], [-1.864, -10.688, 9.22], [-1.877, -5.345, 9.22], [5.7, -10.688, 9.22], [-3.774, -8.01, 9.187], [3.803, -13.354, 9.187], [3.789, -8.01, 9.187], [0.033, -8.022, 9.187], [0.019, -2.679, 9.187], [0.046, -13.366, 9.187], [-1.871, -8.016, 9.292], [-1.884, -2.672, 9.292], [5.693, -8.016, 9.292], [0.116, -4.082, 10.464], [0.143, -14.769, 10.464], [0.13, -9.426, 10.464], [-3.871, -6.605, 10.464], [3.707, -11.948, 10.464], [3.693, -6.605, 10.464], [0.109, -1.411, 10.614], [0.136, -12.098, 10.614], [0.123, -6.754, 10.614], [-3.864, -9.277, 10.614], [-3.878, -3.933, 10.614], [3.7, -9.277, 10.614], [-1.866, -5.332, 11.789], [5.695, -10.69, 11.787], [-1.873, -10.696, 11.793], [-1.865, -8.015, 11.822], [-1.879, -2.67, 11.829], [5.679, -8.015, 11.834], [1.909, -2.665, 11.841], [1.918, -13.36, 11.825], [1.903, -8.017, 11.858], [0.036, -10.682, 11.889], [0.035, -5.334, 11.888], [-7.54, -5.338, 11.88], [3.777, -5.353, 11.894], [-3.772, -5.351, 11.884], [3.793, -10.695, 11.88], [1.907, -5.353, 12.024], [-5.655, -5.355, 12.015], [1.913, -10.679, 12.016], [-3.648, -6.826, 13.01], [3.87, -12.16, 13.004], [3.852, -6.802, 13.066], [-0.073, -9.212, 13.028], [-0.028, -3.878, 13.031], [-0.045, -14.556, 12.997], [-3.707, -9.49, 13.493], [-3.724, -4.156, 13.449], [3.855, -9.497, 13.478], [-0.041, -6.546, 13.498], [-0.045, -1.185, 13.458], [-0.02, -11.889, 13.451], [1.927, -2.631, 14.439], [1.915, -13.376, 14.418], [1.895, -8.031, 14.464], [1.908, -5.329, 14.653], [-5.661, -5.32, 14.61], [1.925, -10.736, 14.626], [-1.878, -10.714, 14.633], [-1.853, -5.306, 14.641], [5.691, -10.7, 14.655], [-3.729, -7.878, 14.487], [3.831, -13.268, 14.43], [3.805, -7.925, 14.502], [-0.004, -8.156, 14.505], [0.012, -2.754, 14.453], [0.009, -13.476, 14.441], [-1.871, -8.034, 14.71], [-1.88, -2.684, 14.532], [5.691, -7.996, 14.593], [0.078, -4.116, 15.638], [0.037, -14.913, 15.546], [0.021, -9.673, 15.579], [-3.753, -6.37, 15.545], [3.782, -11.876, 15.571], [3.753, -6.546, 15.733], [-11.122, -11.392, 17.579], [-7.324, -8.736, 17.615], [-4.689, -8.459, 17.677], [-9.558, -13.52, 17.616], [-8.45, -11.121, 17.701], [-5.795, -10.842, 17.775], [-3.186, -10.574, 17.599], [-7.967, -15.601, 17.555], [-6.904, -13.188, 17.699], [-4.257, -12.949, 17.616], [-1.572, -12.7, 17.659], [-6.509, -17.768, 17.688], [-5.357, -15.334, 17.737], [-2.75, -15.083, 17.695], [-0.087, -14.862, 17.592], [-5.0, -19.913, 17.695], [-3.869, -17.487, 17.606], [-1.229, -17.274, 17.711], [-6.2, -6.335, 17.717], [-9.978, -8.978, 17.688], [-4.769, -6.902, 19.766], [-8.555, -9.569, 19.775], [-5.919, -9.293, 19.785], [-3.254, -9.056, 19.708], [-9.7, -11.993, 19.717], [-7.05, -11.729, 19.803], [-4.38, -11.453, 19.788], [-1.731, -11.174, 19.704], [-8.175, -14.134, 19.73], [-5.503, -13.845, 19.788], [-2.876, -13.581, 19.757], [-0.224, -13.33, 19.732], [-6.661, -16.26, 19.756], [-3.989, -16.001, 19.763], [-1.337, -15.719, 19.76], [1.283, -15.455, 19.758], [-5.114, -18.389, 19.77], [-2.498, -18.128, 19.768], [-7.43, -7.184, 19.78], [-11.2, -9.858, 19.741], [-11.078, -11.368, 21.94], [-7.303, -8.696, 21.94], [-4.657, -8.429, 21.94], [-9.56, -13.505, 21.94], [-8.432, -11.1, 21.94], [-5.785, -10.833, 21.94], [-3.138, -10.566, 21.94], [-8.042, -15.642, 21.94], [-6.914, -13.238, 21.94], [-4.267, -12.971, 21.94], [-1.62, -12.703, 21.94], [-6.524, -17.78, 21.94], [-5.395, -15.375, 21.94], [-2.749, -15.108, 21.94], [-0.102, -14.841, 21.94], [-5.006, -19.917, 21.94], [-3.877, -17.513, 21.94], [-1.23, -17.245, 21.94], [-6.175, -6.291, 21.94], [-9.95, -8.963, 21.94], [-4.786, -6.915, 24.068], [-8.562, -9.586, 24.068], [-5.915, -9.319, 24.068], [-3.268, -9.052, 24.068], [-9.69, -11.991, 24.068], [-7.043, -11.724, 24.068], [-4.397, -11.457, 24.068], [-1.75, -11.189, 24.068], [-8.172, -14.128, 24.068], [-5.525, -13.861, 24.068], [-2.879, -13.594, 24.068], [-0.232, -13.327, 24.068], [-6.654, -16.266, 24.068], [-4.007, -15.999, 24.068], [-1.36, -15.732, 24.068], [1.286, -15.464, 24.068], [-5.135, -18.403, 24.068], [-2.489, -18.136, 24.068], [-7.433, -7.182, 24.068], [-11.208, -9.854, 24.068]]}, "structure_relaxed_by_DFT": {"cell_angstrom": [[-7.55, -5.344, 0.0], [7.591, -10.687, 0.0], [0.0, 0.0, 29.568]], "elements": ["O", "O", "O", "O", "O", "O", "O", "O", "O", "La", "La", "La", "La", "La", "La", "Al", "Al", "Al", "Al", "Al", "Al", "O", "O", "O", "O", "O", "O", "O", "O", "O", "O", "O", "O", "O", "O", "O", "O", "O", "O", "La", "La", "La", "La", "La", "La", "Al", "Al", "Al", "Al", "Al", "Al", "O", "O", "O", "O", "O", "O", "O", "O", "O", "O", "O", "O", "O", "O", "O", "O", "O", "O", "La", "La", "La", "La", "La", "La", "Al", "Al", "Al", "Al", "Al", "Al", "O", "O", "O", "O", "O", "O", "O", "O", "O", "O", "O", "O", "O", "O", "O", "O", "O", "O", "La", "La", "La", "La", "La", "La", "Al", "Al", "Al", "Al", "Al", "Al", "O", "O", "O", "O", "O", "O", "O", "O", "O", "Ru", "Ru", "Ru", "Ru", "Ru", "Ru", "Ru", "Ru", "Ru", "Ru", "Ru", "Ru", "Ru", "Ru", "Ru", "Ru", "Ru", "Ru", "Ru", "Ru", "Ru", "Ru", "Ru", "Ru", "Ru", "Ru", "Ru", "Ru", "Ru", "Ru", "Ru", "Ru", "Ru", "Ru", "Ru", "Ru", "Ru", "Ru", "Ru", "Ru", "Ru", "Ru", "Ru", "Ru", "Ru", "Ru", "Ru", "Ru", "Ru", "Ru", "Ru", "Ru", "Ru", "Ru", "Ru", "Ru", "Ru", "Ru", "Ru", "Ru", "Ru", "Ru", "Ru", "Ru", "Ru", "Ru", "Ru", "Ru", "Ru", "Ru", "Ru", "Ru", "Ru", "Ru", "Ru", "Ru", "Ru", "Ru", "Ru", "Ru"], "positions_angstrom": [[-3.779, -9.016, 5.5], [-3.793, -3.673, 5.5], [3.785, -9.016, 5.5], [0.024, -1.675, 5.5], [0.052, -12.362, 5.5], [0.038, -7.019, 5.5], [-1.878, -5.346, 6.412], [5.7, -10.689, 6.412], [-1.864, -10.689, 6.412], [-1.871, -8.017, 6.418], [-1.884, -2.674, 6.418], [5.693, -8.017, 6.418], [1.898, -2.674, 6.457], [1.925, -13.361, 6.457], [1.911, -8.018, 6.457], [0.009, -10.907, 6.594], [-0.005, -5.563, 6.594], [-0.018, -0.22, 6.594], [-3.737, -10.471, 6.594], [-3.751, -5.128, 6.594], [3.827, -10.471, 6.594], [1.904, -5.345, 6.539], [-5.66, -5.345, 6.539], [1.918, -10.688, 6.539], [-3.713, -6.776, 7.615], [3.864, -12.12, 7.615], [3.851, -6.776, 7.615], [-0.029, -9.258, 7.616], [-0.043, -3.914, 7.616], [-0.016, -14.601, 7.616], [-0.05, -6.543, 8.091], [-0.064, -1.2, 8.091], [-0.037, -11.887, 8.091], [-3.692, -9.49, 8.091], [-3.705, -4.147, 8.091], [3.872, -9.49, 8.091], [1.898, -2.672, 9.063], [1.925, -13.36, 9.063], [1.911, -8.016, 9.063], [1.904, -5.345, 9.209], [-5.66, -5.345, 9.209], [1.918, -10.688, 9.209], [-1.864, -10.688, 9.22], [-1.877, -5.345, 9.22], [5.7, -10.688, 9.22], [-3.774, -8.01, 9.187], [3.803, -13.354, 9.187], [3.789, -8.01, 9.187], [0.033, -8.022, 9.187], [0.019, -2.679, 9.187], [0.046, -13.366, 9.187], [-1.871, -8.016, 9.292], [-1.884, -2.672, 9.292], [5.693, -8.016, 9.292], [0.116, -4.082, 10.464], [0.143, -14.769, 10.464], [0.13, -9.426, 10.464], [-3.871, -6.605, 10.464], [3.707, -11.948, 10.464], [3.693, -6.605, 10.464], [0.109, -1.411, 10.614], [0.136, -12.098, 10.614], [0.123, -6.754, 10.614], [-3.864, -9.277, 10.614], [-3.878, -3.933, 10.614], [3.7, -9.277, 10.614], [-1.871, -5.334, 11.773], [5.695, -10.69, 11.769], [-1.866, -10.689, 11.779], [-1.867, -8.009, 11.845], [-1.884, -2.668, 11.85], [5.683, -8.016, 11.854], [1.903, -2.664, 11.854], [1.92, -13.362, 11.848], [1.912, -8.013, 11.87], [0.042, -10.68, 11.887], [0.03, -5.334, 11.886], [-7.542, -5.335, 11.886], [3.78, -5.344, 11.892], [-3.781, -5.345, 11.885], [3.795, -10.691, 11.884], [1.906, -5.349, 12.006], [-5.662, -5.345, 12.0], [1.918, -10.669, 12.003], [-3.669, -6.821, 13.003], [3.866, -12.159, 13.004], [3.861, -6.786, 13.068], [-0.058, -9.215, 13.037], [-0.036, -3.871, 13.022], [-0.056, -14.542, 12.999], [-3.701, -9.482, 13.45], [-3.73, -4.148, 13.426], [3.87, -9.475, 13.455], [-0.045, -6.54, 13.456], [-0.05, -1.188, 13.44], [-0.013, -11.875, 13.438], [1.918, -2.651, 14.419], [1.911, -13.373, 14.413], [1.907, -8.003, 14.436], [1.904, -5.32, 14.616], [-5.666, -5.33, 14.608], [1.921, -10.704, 14.606], [-1.859, -10.682, 14.602], [-1.87, -5.314, 14.618], [5.689, -10.699, 14.649], [-3.738, -7.884, 14.47], [3.82, -13.263, 14.44], [3.817, -7.9, 14.505], [-0.0, -8.124, 14.489], [-0.0, -2.758, 14.456], [0.013, -13.464, 14.458], [-1.873, -8.03, 14.633], [-1.889, -2.683, 14.525], [5.695, -7.957, 14.598], [0.058, -4.148, 15.611], [0.032, -14.918, 15.532], [0.046, -9.573, 15.63], [-3.76, -6.4, 15.535], [3.768, -11.852, 15.552], [3.76, -6.503, 15.741], [-11.099, -11.406, 17.554], [-7.31, -8.747, 17.554], [-4.678, -8.472, 17.644], [-9.562, -13.527, 17.61], [-8.431, -11.132, 17.674], [-5.787, -10.86, 17.729], [-3.176, -10.6, 17.564], [-7.977, -15.636, 17.556], [-6.915, -13.231, 17.633], [-4.244, -12.974, 17.57], [-1.567, -12.737, 17.627], [-6.508, -17.793, 17.649], [-5.347, -15.366, 17.709], [-2.745, -15.106, 17.675], [-0.077, -14.878, 17.569], [-4.978, -19.929, 17.665], [-3.866, -17.514, 17.572], [-1.201, -17.295, 17.686], [-6.2, -6.362, 17.684], [-9.981, -8.987, 17.648], [-4.768, -6.928, 19.742], [-8.546, -9.597, 19.744], [-5.894, -9.321, 19.742], [-3.248, -9.071, 19.687], [-9.676, -12.005, 19.694], [-7.033, -11.754, 19.742], [-4.372, -11.47, 19.75], [-1.735, -11.204, 19.685], [-8.158, -14.15, 19.711], [-5.505, -13.872, 19.746], [-2.865, -13.61, 19.727], [-0.214, -13.337, 19.704], [-6.645, -16.292, 19.726], [-3.986, -16.012, 19.731], [-1.346, -15.751, 19.731], [1.308, -15.478, 19.732], [-5.122, -18.419, 19.742], [-2.474, -18.156, 19.742], [-7.417, -7.192, 19.749], [-11.188, -9.866, 19.709], [-11.07, -11.385, 21.87], [-7.295, -8.713, 21.87], [-4.648, -8.446, 21.87], [-9.552, -13.522, 21.87], [-8.423, -11.118, 21.87], [-5.777, -10.85, 21.87], [-3.13, -10.583, 21.87], [-8.034, -15.66, 21.87], [-6.905, -13.255, 21.87], [-4.259, -12.988, 21.87], [-1.612, -12.721, 21.87], [-6.516, -17.797, 21.87], [-5.387, -15.392, 21.87], [-2.74, -15.125, 21.87], [-0.094, -14.858, 21.87], [-4.997, -19.934, 21.87], [-3.869, -17.53, 21.87], [-1.222, -17.263, 21.87], [-6.166, -6.308, 21.87], [-9.942, -8.98, 21.87], [-4.778, -6.932, 23.998], [-8.553, -9.604, 23.998], [-5.907, -9.336, 23.998], [-3.26, -9.069, 23.998], [-9.682, -12.008, 23.998], [-7.035, -11.741, 23.998], [-4.388, -11.474, 23.998], [-1.742, -11.207, 23.998], [-8.164, -14.146, 23.998], [-5.517, -13.878, 23.998], [-2.87, -13.611, 23.998], [-0.224, -13.344, 23.998], [-6.645, -16.283, 23.998], [-3.999, -16.016, 23.998], [-1.352, -15.749, 23.998], [1.295, -15.482, 23.998], [-5.127, -18.42, 23.998], [-2.48, -18.153, 23.998], [-7.425, -7.199, 23.998], [-11.2, -9.871, 23.998]]}, "run_times": ["search of a film's placings with PET-MAD (200 atoms): 197 s on 16 vCPUs (AMD EPYC).", "r²SCAN+rVV10 relaxation of a slab, 5 runs (80 to 200 atoms): 60 to 758 s each on 16 vCPUs (AMD EPYC, Intel Xeon).", "r²SCAN+rVV10 levels of a slab (200 atoms): 375 s on 16 vCPUs (Intel Xeon)."]}